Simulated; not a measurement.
{"formula": "Ge(SO4)2", "space_group": "C2/c", "property": "refractive index and optical absorption", "method": {"name": "r²SCAN+rVV10 by independent particles, moved to HSE06's gap, without excitons, local fields, phonons or spin–orbit coupling", "program": "dft", "known_error": "In our tests on 54 crystals with direct gaps over 1.2 eV, it missed the refractive index measured below the gap by 3% on average, while Abbe numbers were about a quarter too high, and absorption near the edge was often only half the measured."}, "notes": ["Local fields would lower the index and the absorption most for light polarised perpendicular to its chains.", "The onsets share the error of HSE06's gap. In our tests on 19 crystals other than halides to which it gave over 6 eV, HSE06 missed the measured gap, mostly an edge of absorption, by 0.65 eV on average, and was usually too narrow.", "The remaining notes are on the crystal's structure and ground state.", "The gap in r²SCAN+rVV10 is typically 20 to 30% too narrow, by our tests."], "structure": {"cell": {"a": 12.419, "b": 6.694, "c": 8.568, "beta": 127.56}, "sites": [["Ge", "4e", 0, 0.0124, 0.25], ["S", "8f", 0.0892, 0.2385, 0.5446], ["O", "8f", 0.0532, 0.2194, 0.1474], ["O", "8f", 0.0869, 0.1871, 0.7147], ["O", "8f", 0.1536, 0.0632, 0.511], ["O", "8f", 0.1535, 0.4249, 0.5804]], "relaxed_in": "r²SCAN+rVV10", "starting_structure": "a calculated one from the Alexandria database"}, "values": {"refractive_index_at_long_wavelengths": 1.63, "electronic_permittivity": 2.66, "refractive_index_at_589_nm": 1.64, "refractive_index_at_589_nm_by_polarisation": {"nearly perpendicular to the bc plane": 1.6, "at 6° from c": 1.66, "along b": 1.67}, "birefringence_at_long_wavelengths": 0.067, "birefringence_at_589_nm": 0.071, "abbe_number": 69, "onset_of_direct_absorption_at_1_per_μm_eV": 6.45, "onset_above_band_gap_eV": 0.38, "onset_of_direct_absorption_at_10_per_μm_eV": 7.35, "direct_absorption_at_589_nm_per_μm": 0, "efficiency_of_an_ideal_solar_cell_0.5_μm_thick_by_direct_absorption_percent": 0.0}, "ground_state": {"method": "r²SCAN+rVV10", "program": "dft", "energy_above_hull_meV_per_atom": 67, "magnetic_order": "none"}, "notes_on_the_results": {"notes": ["Every transition is moved up by 1.28 eV, which makes the least direct gap 6.13 eV, as in HSE06. The band gap in HSE06 is 6.07 eV, and without phonons nothing is absorbed between the two.", "The transition across r²SCAN+rVV10's least direct gap, at Γ, is forbidden or nearly so: its Kane energy 2|p|²/m is under 0.01 eV. The first transition at that point whose mean Kane energy is 1 eV or more lies 1.52 eV higher.", "Direct absorption that is under 1 per μm, but can still matter in a thick piece, begins at the least direct gap of 6.13 eV.", "Some polarisation reaches 1 per μm at 6.37 eV, and at 6.63 eV all of them do, a spread of 0.25 eV. The first polarisation lies along b and the last at 60° from c, 90° apart.", "Up to 13 eV, the mean ε₂, smoothed, has peaks of 1.1 at 8.0 eV, 1.2 at 9.6 eV, 3.7 at 11.1 eV and 4.6 at 12.4 eV.", "The remaining notes are on the crystal's structure and ground state.", "The crystal lies 67 meV per atom above another structure of this formula, one from our own calculations in space group P-3, whose strongest bonds, judged by their lengths, form layers."]}, "run_times": {"this_property": ["HSE06 single point with band energies (22 atoms, 3×3×3 k-mesh, bands at 6 k-points): 19 s on 16 vCPUs (AMD EPYC).", "r²SCAN+rVV10 single point with independent-particle optics, 2 runs (22 atoms, 60 k-points): 16 s (1 k-point for the optics, 41 empty bands) and 2.0 min (63 empty bands) on 16 vCPUs (AMD EPYC).", "Together these used 42 vCPU-minutes."]}}